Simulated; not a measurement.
{"formula": "V5WCr4", "space_group": "P4/mmm", "property": "Bader charges", "method": {"name": "r²SCAN, with Bader's analysis of the density", "program": "our DFT code", "known_error": "In our tests on over 100 crystals, our DFT code's and VASP's mean charges of an element differed by 0.01 e in the median, and by about 0.3 e at most, in perchlorates, where our DFT code's match a calculation with all the electrons."}, "notes": ["Sites are numbered by element in the order of the structure's list, and are given only where an element's atoms differ by 0.05 e or more.", "A Bader charge is not an oxidation state: in a salt it's usually smaller, and in an alloy it also counts how the atoms share the space.", "Our own script averages the atoms' charges, and gives any maximum of the density on a bond between two like atoms of a non-metal or metalloid to those atoms.", "Electrons between the atoms, as in an electride, count as an atom's unless the density has a maximum there.", "The values leave out spin–orbit coupling.", "The remaining notes are on the crystal's structure and ground state.", "r²SCAN puts the magnetic metals Cr, Fe and Co too low in energy beside many of their compounds, so one that has been made can seem unstable, most of all where that element is among its competing phases.", "r²SCAN can give a metal moments that are too large, or that the real one lacks, and can choose the wrong order."], "values": {"mean_charges_e": {"V": 0.51, "W": -0.86, "Cr": -0.42}, "charges_of_unlike_sites_e": {"V1": 0.45, "V2": 0.45, "V3": 0.59, "Cr1": -0.45, "Cr2": -0.38}, "mean_basin_volumes_Å3": {"V": 11.3, "W": 18.6, "Cr": 14.0}}, "structure": {"cell": {"a": 2.973, "c": 14.84}, "sites": [["V", "1a", 0, 0, 0], ["V", "2g", 0, 0, 0.1958], ["V", "2g", 0, 0, 0.393], ["W", "1d", 0.5, 0.5, 0.5], ["Cr", "2h", 0.5, 0.5, 0.0986], ["Cr", "2h", 0.5, 0.5, 0.2957]], "relaxed_in": "r²SCAN", "starting_structure": "a calculated one from the Alexandria database"}, "ground_state": {"method": "r²SCAN", "program": "our DFT code", "energy_above_hull_meV_per_atom": 40, "magnetic_order": "antiferromagnetic"}, "run_times": {"this_property": ["Our DFT code, r²SCAN single point with Bader charges (20 atoms, 338 k-points, spin-polarised): 1.9 min on 16 vCPUs (AMD EPYC)."]}}